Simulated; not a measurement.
{"formula": "CeO2", "space_group": "Fm-3m", "property": "a calculation that gave no result", "of": {"calculation": "a search for hops corrected by DFT", "settings": {"ion": "O", "by": "interstitial", "charge": 0, "directions": 1}}, "method": {"name": "a search for hops corrected by DFT, for the crystal as relaxed in r²SCAN", "program": "UPET 0.3.1, and the DFT code"}, "notes": ["The remaining notes are on the crystal's structure and ground state.", "The gap in r²SCAN is typically 20 to 30% too narrow, by our tests."], "structure": {"cell": {"a": 5.438}, "sites": [["Ce", "4a", 0, 0, 0], ["O", "8c", 0.25, 0.25, 0.25]], "relaxed_in": "r²SCAN", "starting_structure": "a measured one from the Crystallography Open Database"}, "ground_state": {"method": "r²SCAN", "program": "dft", "energy_above_hull_meV_per_atom": 0, "magnetic_order": "none"}, "notes_on_the_results": {"notes": ["No barrier is given for interstitial O in a neutral cell, since DFT didn't settle the saddle in 10 steps from the learned potential's structure. The search ran in the learned potential PET-OMat, in a supercell of 48 atoms that repeats every 9.4 Å, with the crystal's lattice held. The supercell is neutral, but its interstitial may pass charge to the crystal's bands, and a real one may be charged. As the potential relaxes it in this supercell, without DFT, the interstitial can rest in several forms. Form A is at (0.09, 0.09, 0.41), with 1 O at 1.45 Å. Form B, which is 0.39 eV higher, is at (0.12, 0.25, 0.25), with 1 O at 1.40 Å. Energies are counted from the interstitial's lowest form, and the potential's values, in the same supercell, are in brackets. Those, and the lengths of the hops, come from structures that the potential relaxed and DFT didn't. The interstitial's hops calculated in r²SCAN are one from form A to form A, of 0.93 Å along ⟨100⟩, with its saddle at 1.19 eV (1.15); one from form A to form A, of 1.31 Å along ⟨110⟩, at 1.41 eV (1.07); one from form A to form B, of 2.22 Å along ⟨211⟩, at 1.49 eV (1.07). DFT's steps broke off before they had settled the saddle at 1.19 eV, so that energy is only the last step's, and is no result. For the lowest interstitial, the saddle at 1.41 eV and the saddle at 1.49 eV, DFT's energy is that of a structure which the potential relaxed and DFT didn't. The potential's own energies, on structures that it relaxed and DFT didn't, give 1.07 eV in this supercell. Taken as they stand, DFT's give a path in all three directions at 1.19 eV. That figure comes from a run that broke down, so it is no result. The path also needs 1 other kind of hop, with a lower saddle, which only the potential calculated. The potential's own figures are also in doubt, since the top of a hop that may decide the barrier changes from 1.15 to 0.81 eV between supercells of 48 and 192 atoms. Within one search, any second potential only recalculates the energies, with no atom moved, and its figures aren't given here."]}, "run_times": {"this_calculation": ["The learned potential PET-OMat, relaxations and nudged elastic bands for an interstitial's hops (49 atoms, at least 7 paths, minima and saddles relaxed again with 193 atoms): 22 min on 16 vCPUs (AMD EPYC).", "The learned potential PET-OMat, finite-difference Hessian to precondition DFT's steps, 4 runs (49 atoms): 26 to 30 s each on 4 vCPUs (AMD EPYC), summing to 1.8 min.", "r²SCAN single point, 14 runs (49 atoms, 1 k-point, spin-polarised): 1.8 to 5.8 min each on 4 vCPUs, summing to 44 min.", "Together these used 8.8 vCPU-hours."]}}